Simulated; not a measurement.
{"formula": "Ba4Pt", "space_group": "P2/m", "property": "relaxed structure and formation energy", "method": {"name": "r²SCAN+rVV10", "program": "our DFT code", "known_error": "On crystals of molecules or chains in our tests, it missed measured formation enthalpies by 0.07 eV per atom and volumes by 3% on average. Its competing phases and elements may have used one too. Put on one zero, their energies agreed within 0.13 meV per atom in nine of ten, but about one magnetic run in fifty ended in another state."}, "notes": ["A learned potential took the relaxation's first steps, and DFT finished it. No distortion of lower symmetry was looked for, except any that an order of spins or orbitals brings, so the crystal may be unstable against one.", "The values with spin–orbit coupling rest on a further run, with no atom moved and the spins started along c. All the others leave it out. In our tests on six compounds, our DFT code and VASP differed by 0.01 eV per atom on average in the coupling's effect on the formation energy.", "The hull is built from a list of measured and predicted phases of these elements, in the same method. Most of those were relaxed by a learned potential and then loosely by DFT, which in a few left the potential's cell as it was.", "In our tests the cohesive energies of 22 transition metals missed by 0.4 eV per atom on average, and a compound carries its elements' errors in proportion.", "The states at the Fermi level are averaged over about 0.1 eV.", "A label such as Ba1 counts that element's sites, in the structure's order.", "The formation energy is relative to bcc Ba and fcc Pt.", "r²SCAN+rVV10 can give a metal moments that are too large, or that the real one lacks, and can choose the wrong order."], "caution": "Some of these results are doubtful; see the notes after them.", "values": {"formation_energy_eV_per_atom": -0.436, "energy_above_hull_meV_per_atom": 0, "cohesive_energy_eV_per_atom": 3.44, "band_gap_eV": 0.0, "states_at_fermi_level_per_eV_per_atom": 0.5, "unenhanced_sommerfeld_coefficient_mJ_per_K2_per_mol_of_atoms": 1.17, "density_g_per_cm3": 4.72, "volume_Å3_per_atom": 52.35, "magnetic_order": "ferromagnetic", "kind_of_order_is_decided_in_this_method": false, "net_moment_μB_per_formula_unit": 0.42, "formation_energy_with_spin_orbit_eV_per_atom": -0.411, "band_gap_with_spin_orbit_eV": 0.0, "states_at_fermi_level_with_spin_orbit_per_eV_per_atom": 0.52, "dimensions_of_bonding": 1, "is_polar": false, "nearest_neighbours_Å": {"Ba–Pt": 3.07}, "neighbours": {"Ba1": "1 Pt at 3.07 Å", "Ba2": "2 Pt at 3.13 Å (97° apart)", "Pt": "6 Ba (2 at 3.07 and 4 at 3.13 Å) [octahedron, angles 83 to 97°]"}, "lowest_mixture_of_other_formulas": [{"formula": "Ba3Pt", "space_group": "R-3", "share_of_atoms": 0.8, "formation_energy_eV_per_atom": -0.534, "structure_is_from": "our own calculations"}, {"formula": "Ba", "share_of_atoms": 0.2}], "energy_above_that_mixture_meV_per_atom": -9}, "structure": {"cell": {"a": 7.5, "b": 4.677, "c": 7.517, "beta": 96.96}, "sites": [["Ba", "2m", 0.2584, 0, 0.7129], ["Ba", "2n", 0.2209, 0.5, 0.1956], ["Pt", "1a", 0, 0, 0]], "relaxed_in": "r²SCAN+rVV10", "before_relaxation": {"source": "a calculated one from the Open Quantum Materials Database", "space_group": "P2/m", "cell": {"a": 7.455, "b": 4.634, "c": 7.716, "beta": 90.39}, "sites": [["Ba", "2m", 0.2504, 0, 0.6815], ["Ba", "2n", 0.2285, 0.5, 0.1683], ["Pt", "1a", 0, 0, 0]]}}, "notes_on_the_results": {"notes": ["The strongest bonds, judged by their lengths, form chains, and the shortest contact between those is Ba–Ba at 4.52 Å.", "Another structure of this formula, one from OQMD in space group Cmmm, lies 8 meV per atom above the crystal.", "The magnetic order is undecided, since no order with opposed spins was tried.", "The Ba–Ba contact of 4.52 Å isn't counted as a bond, but is at most 5% longer than the bonds in Ba metal, so the crystal's bonding may well be three-dimensional after all."]}, "run_times": {"relaxation_and_ground_state": ["The learned potential PET-MAD, first guess at the structure, which DFT may not use (5 atoms): 12 s on 4 vCPUs (AMD EPYC).", "Our DFT code, r²SCAN+rVV10 single point, 4 runs (5 atoms): from 18 s (120 k-points, light settings) to 49 s (120 k-points, spin-polarised, light settings) on 4 vCPUs (AMD EPYC), summing to 2.6 min.", "Our DFT code, r²SCAN+rVV10 relaxation, 6 runs (5 atoms): from 14 s (144 k-points, 6 steps) to 79 s (336 k-points, spin-polarised, 6 steps) on 16 vCPUs (AMD EPYC), summing to 4.6 min.", "Our DFT code, r²SCAN+rVV10 single point with band energies (5 atoms, 336 k-points, bands at 261 k-points, spin-polarised): 43 s on 16 vCPUs (AMD EPYC).", "Our DFT code, r²SCAN+rVV10 single point with density of states (5 atoms, 72 k-points, 576-point k-mesh for the density of states, spin-polarised): 15 s on 16 vCPUs (AMD EPYC).", "Our DFT code, r²SCAN+rVV10+SOC single point with density of states (5 atoms, 72 k-points, 576-point k-mesh for the density of states): 2.4 min on 16 vCPUs (AMD EPYC).", "Together these used 2.3 vCPU-hours."]}}